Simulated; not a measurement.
{"formula": "Sr2RuO4", "space_group": "I4/mmm", "property": "relaxed structure and ground state", "method": {"name": "HSEsol", "program": "dft", "in_general": "The crystal is relaxed with density functional theory in a plane-wave PAW code, using HSEsol, a hybrid of PBEsol with a quarter of exact exchange at short range, with spin. DFT starts from a learned potential's guess (PET-MAD or PET-OMat) where that lies near the starting structure, and from the starting structure too where the guess goes far. A few collinear magnetic orders are tried wherever a moment survives, and the relaxation keeps the starting symmetry unless such an order lowers it. All this is at 0 K, for perfectly ordered crystals, without zero-point energy, spin–orbit coupling, a Hubbard U or long-range dispersion forces. Here r²SCAN relaxes each crystal first and searches its magnetic orders. HSEsol then relaxes it again on a coarser k-mesh, and its energy is corrected to the usual mesh by the change that r²SCAN shows between the two. In HSE06, where we tested it, that leaves an error of about 2 meV per atom in an insulator, and up to 20 in a metal. Where both functionals give a crystal no moments and a gap of over 0.15 eV, and r²SCAN shows that the coarser mesh displaces its structure, that is corrected in the same way.", "caveats": ["HSEsol keeps HSE06's screening length, which HSE06's authors chose partly by its agreement with 13 solids' measured band gaps, and this crystal may have been among them."]}, "caution": "Some of these results are doubtful; see the notes after them.", "structure": {"cell": {"a": 3.839, "c": 12.578}, "sites": [["Sr", "4e", 0, 0, 0.3527], ["Ru", "2a", 0, 0, 0], ["O", "4c", 0, 0.5, 0], ["O", "4e", 0, 0, 0.1617]], "relaxed_in": "HSEsol", "starting_structure": "a measured one from the Crystallography Open Database", "before_relaxation": {"space_group": "I4/mmm", "cell": {"a": 3.871, "c": 12.702}, "sites": [["Sr", "4e", 0, 0, 0.3538], ["Ru", "2a", 0, 0, 0], ["O", "4c", 0, 0.5, 0], ["O", "4e", 0, 0, 0.163]]}}, "values": {"volume_Å3_per_atom": 13.24, "density_g_per_cm3": 6.1, "formation_energy_eV_per_atom": -2.271, "band_gap_eV": 1.4, "least_direct_gap_eV": 1.58, "magnetic_order": "antiferromagnetic", "net_spin_moment_μB_per_formula_unit": 0.0, "largest_atomic_spin_moment_μB": 0.98}, "measured": ["Measured at an unlisted temperature: a = 3.871 Å and c = 12.702 Å (Miwa et al., Journal of the European Ceramic Society, 2007; COD 1542588). The relaxed volume is 2.6% smaller. In the measured cell, the relaxed fractional coordinates put every atom within 0.02 Å of its measured place."], "notes_on_the_results": {"notes": ["Relaxed Sr₂RuO₄: space group I4/mmm, 7 atoms in the primitive cell, 13.24 Å³ per atom, 6.10 g/cm³", "Neighbours: Sr has 9 O (1 at 2.40, 4 at 2.67 and 4 at 2.72 Å). Ru has 6 O (4 at 1.92 and 2 at 2.03 Å) [RuO₆ octahedron]. O1 has 2 Ru at 1.92 Å (180° apart) and 4 Sr at 2.67 Å. O2 has 1 Ru at 2.03 Å and 5 Sr (1 at 2.40 and 4 at 2.72 Å). The shortest Sr–Ru distance is 3.29 Å, Sr–Sr 3.71 Å and Ru–Ru 3.84 Å.", "Formation energy: −2.271 eV per atom, from fcc Sr (space group Fm-3m, ferromagnetic in the lowest state that our search found in HSEsol, unlike the real metal), hcp Ru (space group P6_3/mmc) and O₂ molecules.", "Magnetism: antiferromagnetic, with no net moment. Spins are opposed in all of the Ru–Ru pairs at 3.84 Å and in none at 5.43 Å. The spins form alternating (110) layers, 2.7 Å apart. The pairs that O bridges at over 140° are Ru–O–Ru at 3.84 Å (180°), all opposed. The moments within atomic spheres, whose radii are about 0.4 of each atom's shortest bond and so grow with it, are Ru ±0.98, O1 ±0.12 μB. r²SCAN's lowest order has no gap, so the orders were also searched in r²SCAN with a U, and its best with opposed spins was then relaxed in HSEsol, as were parallel spins. In HSEsol it lies 100 meV per Ru below them, give or take 140 on these k-meshes, which is too little to rank them. Only one of the two has a gap, so they may differ in the state of their orbitals and not just in the coupling of their spins. So that difference isn't given as the energy between orders. In r²SCAN itself, the best order with opposed spins lies 2.1 meV per Ru above parallel spins.", "The d or f electrons can settle in several states. Started from orbitals that a U had ordered, they end 8 meV per atom lower than from the usual start, before HSEsol moves any atom, and that state is given. The U itself isn't in the result.", "This state shifts atoms by up to 0.03 Å, which is averaged out in the structure above. Before that averaging, Ru has 6 O (2 at 1.89, 2 at 1.95 and 2 at 2.03 Å).", "HSEsol began from r²SCAN's result, and ran on a coarser k-mesh. r²SCAN makes this crystal a metal, unlike HSEsol, so it can't correct the energy for that mesh, which may leave it off by a few meV per atom.", "r²SCAN had relaxed the crystal to 13.72 Å³ per atom.", "Band gap (HSEsol): 1.40 eV, indirect. The least direct gap is 1.58 eV. That is in the zone of the magnetic cell, which is twice as large as the crystal's primitive cell and folds its bands. On this structure r²SCAN has no gap."]}, "run_times": {"this_calculation": ["r²SCAN single point, 13 runs: from 3 s (7 atoms, 243 k-points, light settings) to 5.2 min (14 atoms, 100 k-points, spin-polarised) on 4 vCPUs, summing to 8.7 min.", "r²SCAN single point, 9 runs (spin-polarised): from 11 s (7 atoms, 972 k-points) to 71 s (28 atoms, 400 k-points) on 16 vCPUs, summing to 4.5 min.", "r²SCAN relaxation, 3 runs (spin-polarised): from 36 s (7 atoms, 400 k-points, 7 steps) to 87 s (28 atoms, 120 k-points, 6 steps) on 16 vCPUs, summing to 3.2 min.", "r²SCAN+U single point, 14 runs: from 5 s (7 atoms, 243 k-points, light settings) to 56 s (7 atoms, 972 k-points, spin-polarised) on 4 vCPUs (Intel Xeon), summing to 5.2 min.", "r²SCAN+U single point, 2 runs (14 atoms, spin-polarised): 9 s (144 k-points, light settings) and 22 s (200 k-points) on 16 vCPUs (AMD EPYC).", "r²SCAN+U search for the lowest filling of the orbitals, 2 runs (spin-polarised, light settings): 8 s (14 atoms, 3×3×3 k-mesh) and 87 s (7 atoms, 32 k-points) on 4 vCPUs (Intel Xeon).", "HSEsol single point, 8 runs (spin-polarised): from 42 s (7 atoms, 200 k-points) to 15 min (14 atoms, 100 k-points) on 16 vCPUs, summing to 31 min.", "PBEsol+U single point, 17 runs (spin-polarised): from 3 s (7 atoms, 32 k-points) to 45 s (14 atoms, 3×3×3 k-mesh) on 4 vCPUs, summing to 3.4 min.", "PBEsol+U search for the lowest filling of the orbitals, 4 runs (spin-polarised, light settings): from 22 s (7 atoms, 32 k-points) to 3.7 min (14 atoms, 3×3×3 k-mesh) on 4 vCPUs, summing to 7.4 min.", "HSEsol relaxation, 4 runs (spin-polarised): from 7.9 min (14 atoms, 100 k-points, 5 steps) to 13 min (14 atoms, 100 k-points, 6 steps) on 16 vCPUs, summing to 44 min.", "r²SCAN single point with band energies, 3 runs (14 atoms, 504 k-points, spin-polarised): from 46 s (bands at 51 k-points) to 71 s (bands at 347 k-points) on 16 vCPUs (AMD EPYC), summing to 2.7 min.", "HSEsol single point with band energies (14 atoms, 90 k-points, bands at 5 k-points, spin-polarised): 5.5 min on 16 vCPUs (Intel Xeon).", "Together these used 26 vCPU-hours."]}}